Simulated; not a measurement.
{"formula": "CaAl2Se2S2", "space_group": "Cccm", "property": "large polarons", "method": {"name": "r²SCAN, by Fröhlich's model and Feynman's solution of it, from the band masses, the Born charges and the vibrations at Γ", "program": "dft", "known_error": "In our tests on six simple semiconductors and halides, the electrons' coupling lay within 20% of the value that follows from measurements in five (listed by Devreese, arXiv:cond-mat/0004497) and was half of it in CuCl (whose measured phonon we took from memory), and holes, edges of d or f bands and compounds of Pb, Bi or Po weren't tested."}, "notes": ["Spin–orbit coupling is left out. Where an edge is made of the levels of Se, other than s levels, it can change that carrier's mass severalfold, and the other values change with the mass.", "Masses are in electron masses, at the polar phonons' energy from each band edge, and α is the Fröhlich coupling. The model leaves out short-range forces, which can trap a carrier whatever its α.", "Here k is in the reciprocal vectors of the cell that is given.", "The remaining notes are on the crystal's structure and ground state.", "The gap in r²SCAN is typically 20 to 30% too narrow, by our tests."], "structure": {"cell": {"a": 6.097, "b": 10.327, "c": 10.559}, "sites": [["Ca", "4a", 0, 0, 0.25], ["Al", "8l", 0.0075, 0.2639, 0], ["Se", "8k", 0.25, 0.25, 0.3289], ["S", "8l", 0.227, 0.0849, 0]], "relaxed_in": "r²SCAN", "starting_structure": "a calculated one, made by putting other elements into a structure from the Materials Project or the Crystallography Open Database and relaxing it with the learned potential PET-OMat"}, "values": {"electron_frohlich_coupling": 2.35, "electron_polaron_binding_meV": 79, "electron_polaron_mass_m_e": 1.4, "hole_frohlich_coupling": 2.05, "hole_polaron_binding_meV": 71, "hole_polaron_mass_m_e": 1.2, "mean_longitudinal_polar_phonon_meV": 33}, "ground_state": {"method": "r²SCAN", "program": "dft", "energy_above_hull_meV_per_atom": 15, "magnetic_order": "none"}, "notes_on_the_results": {"notes": ["ε∞ is 4.89 and ε₀ is 10.3, and 1/ε∞ − 1/ε₀, as a mean over directions, is 0.108. The longitudinal polar modes that screen most lie between 16 and 60 meV. One mean stands for them only roughly.", "Electrons, at Γ: the conductivity mass is 0.75, and α uses ⟨√m⟩² = 1.0. Summed over the polar modes, α is 2.35, and with a mean phonon of 33 meV the length √(ħ/2mω) is 10.6 Å. The polaron is bound by 79.2 meV, and its mass is 1.4. With the band's anisotropy, the coupling adds to the polaron's mass, to first order, as α = 2.93 would in a round band. By direction and band, the masses run from about 0.51 to 4.0 or more, so one mass stands for them only roughly. The band is no ellipsoid, and by a rough estimate its warping could change the polaron's mass by a tenth to a fifth. Another valley at a point near k = (0.55, 0, 0), 0.11 eV further from the gap, is left out.", "Holes, at a point near k = (0, 0.46, 0): the conductivity mass is 0.74, and α uses ⟨√m⟩² = 0.85. Summed over the polar modes, α is 2.05, and with a mean phonon of 33 meV the length √(ħ/2mω) is 11.6 Å. The polaron is bound by 70.6 meV, and its mass is 1.2. With the band's anisotropy, the coupling adds to the polaron's mass, to first order, as α = 2.57 would in a round band. By direction and band, the masses run from about 0.34 to 1.7 or more, so one mass stands for them only roughly.", "Each band within 0.12 eV of an edge is calculated out to 0.4 Å⁻¹ from it, and interpolated smoothly between the calculated directions. The conductivity mass is from the carriers' mean squared speed in those bands, by Boltzmann's weights. Their kT is set to two fifths of the phonons' energy, so that a parabolic band's current would be carried at that energy.", "For the coupling and the range of masses, a band is taken as a parabola in each direction, which understates α and the polaron's mass where it flattens further out. Where it doesn't reach the phonons' energy, the parabola is fitted where it comes nearest to that, and is rough. In the coupling, a split-off band counts by its Boltzmann factor at 300 K, or is left out if it's over 0.04 eV away and flat in some direction. A polaron's mass is the conductivity mass times the factor that Feynman's whole solution gives for the ellipsoid that best fits its band."]}, "run_times": {"this_property": ["r²SCAN DFPT Γ-point phonons, permittivity and Born charges with their ground state (14 atoms, 32 k-points, further k-points of its own for the field's response): 36 s on 16 vCPUs (Intel Xeon).", "r²SCAN single point with band energies, 2 runs (14 atoms, 32 k-points): 7 s (bands at 56 k-points) and 12 s (bands at 99 k-points) on 16 vCPUs (Intel Xeon).", "r²SCAN single point with band energies, 4 runs (14 atoms, 32 k-points): from 8 s (bands at 1 k-point) to 20 s (bands at 17 k-points) on 4 vCPUs (Intel Xeon), summing to 61 s.", "Together these used 19 vCPU-minutes."]}}